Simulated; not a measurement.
{"formula": "ZnIn2TeSe3", "space_group": "P1", "property": "electric field gradients and quadrupole couplings", "method": {"name": "r²SCAN+rVV10", "program": "dft", "known_error": "In our tests on 74 crystals, 83 quadrupole couplings of various elements lay typically 10% from the measured ones, and within 25% four times in five, though small ones can be far off."}, "notes": ["The gradients are for atoms at rest. Vzz is the tensor's principal value of largest size. A coupling is the size of eQVzz/h, for the isotope's tabulated quadrupole moment Q (Stone, IAEA, INDC(NDS)-0833, 2021). A site's number counts its element's sites in the structure's order.", "Spin–orbit coupling is left out, which can move the gradients at and beside In and Te. In our tests it moved some heavy elements' by next to nothing, and Bi's in Bi₂Se₃ by over half.", "The remaining notes are on the crystal's structure and ground state.", "The gap in r²SCAN+rVV10 is typically 20 to 30% too narrow, by our tests."], "structure": {"cell": {"a": 5.817, "b": 5.836, "c": 7.105, "alpha": 113.3, "beta": 113.18, "gamma": 90.82}, "sites": [["Zn", "1a", 0, 0, 0], ["In", "1a", 0.2588, 0.7745, 0.5139], ["In", "1a", 0.4881, 0.5154, 0.0026], ["Te", "1a", 0.8619, 0.3536, 0.2822], ["Se", "1a", 0.0892, 0.1414, 0.7466], ["Se", "1a", 0.385, 0.9214, 0.26], ["Se", "1a", 0.6464, 0.6243, 0.7455]], "relaxed_in": "r²SCAN+rVV10", "starting_structure": "a calculated one from the Open Quantum Materials Database"}, "values": {"sites": {"Zn": {"Vzz_1e21_V_per_m2": 0.58, "asymmetry": 0.67, "isotope": "67Zn", "quadrupole_coupling_size_MHz": 1.72, "highest_NQR_line_MHz": 0.48}, "In1": {"Vzz_1e21_V_per_m2": -0.82, "asymmetry": 0.25, "Vzz_axis": "at 33° to its shortest bond (to Se)", "isotope": "115In", "quadrupole_coupling_size_MHz": 15.4, "highest_NQR_line_MHz": 2.55}, "In2": {"Vzz_1e21_V_per_m2": -1.34, "asymmetry": 0.14, "Vzz_axis": "at 55° to its shortest bond (to Se)", "isotope": "115In", "quadrupole_coupling_size_MHz": 25.0, "highest_NQR_line_MHz": 4.16}, "Te": {"Vzz_1e21_V_per_m2": -27.0, "asymmetry": 0.4}, "Se1": {"Vzz_1e21_V_per_m2": -17.8, "asymmetry": 0.32}, "Se2": {"Vzz_1e21_V_per_m2": -17.7, "asymmetry": 0.45}, "Se3": {"Vzz_1e21_V_per_m2": -18.1, "asymmetry": 0.36}}}, "ground_state": {"method": "r²SCAN+rVV10", "program": "dft", "energy_above_hull_meV_per_atom": 9, "magnetic_order": "none"}, "notes_on_the_results": {"notes": ["By Löwdin's projections, In1's p orbital along the axis of Vzz holds 0.55 electrons, and the two across it 0.54 each on average; In2's p orbital along the axis of Vzz holds 0.57 electrons, and the two across it 0.53 each on average. These counts move charge from anions to cations, so they compare only between sites with like neighbours, and to about 0.03 electron. In our tests an imbalance of under 0.2 electron followed the gradient poorly."]}, "run_times": {"this_property": ["r²SCAN+rVV10 single point with electric field gradients (7 atoms, 240 k-points): 16 s on 16 vCPUs (AMD EPYC).", "r²SCAN+rVV10 single point (7 atoms, 240 k-points): 26 s on 16 vCPUs (AMD EPYC).", "Together these used 11 vCPU-minutes."]}}